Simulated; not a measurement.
{"formula": "CaV(PO4)2", "space_group": "C2/m", "property": "lattice thermal conductivity", "of": {"temperature_K": 300}, "method": {"name": "harmonic phonons by finite displacements in r²SCAN+U", "program": "Our DFT code for the forces and phonopy 4.13 for the interpolation, with our own scripts for the force constants and sums", "known_error": "In our tests of r²SCAN, 11 of 136 crystals with a measured structure had an imaginary mode, and in 7 crystals whose lowest mode was at 20i to 73i cm⁻¹, VASP's lay within 9 cm⁻¹ of it."}, "notes": ["Its magnetic state has less symmetry than its space group, as has any distortion that comes with it, which can split modes, and where it makes two kinds of one named point, the softer is listed.", "Wavevectors q are in the reciprocal axes of the conventional cell.", "The remaining notes are on the crystal's structure and ground state.", "r²SCAN+U can choose the wrong magnetic order, or give one to a crystal that really has none.", "A U can give moments to a compound with one d electron that really has none, as it does the metal SrVO₃, and VO₂, whose ions really pair."], "caution": "Some of these results are doubtful; see the notes after them.", "values": {"conductivity_W_per_m_K": null}, "structure": {"cell": {"a": 7.852, "b": 5.22, "c": 7, "beta": 92.86}, "sites": [["Ca", "2a", 0, 0, 0], ["V", "2c", 0, 0, 0.5], ["P", "4i", 0.3641, 0, 0.7261], ["O", "4i", 0.2298, 0, 0.5554], ["O", "4i", 0.2889, 0, 0.9186], ["O", "8j", 0.0266, 0.2554, 0.2953]], "relaxed_in": "r²SCAN+U (U = 1 eV on V)", "starting_structure": "a calculated one from the Open Quantum Materials Database"}, "ground_state": {"method": "r²SCAN+U", "program": "our DFT code", "energy_above_hull_meV_per_atom": 0, "magnetic_order": "antiferromagnetic"}, "notes_on_the_results": {"notes": ["No conductivity was calculated, since the Boltzmann equation needs every phonon to be real.", "There are imaginary modes at 2 of the 8 wavevectors that were calculated. The lowest calculated mode is 63i cm⁻¹ at q = (0, 0, 1/2). It has 54% of its kinetic energy on O and 46% on Ca. Ca moves furthest. So the crystal would distort at 0 K, unless zero-point motion prevents it. Heat can make such a structure stable, which harmonic phonons can't show."]}, "run_times": {"this_property": ["Our DFT code, r²SCAN+U single point, 178 runs (spin-polarised): from 16 s (24 atoms, 96 k-points) to 67 s (48 atoms, 48 k-points) on 16 vCPUs (AMD EPYC), summing to 2.1 h.", "Our DFT code, PBEsol+U single point, 5 runs (24 atoms, spin-polarised): from 6 s (24 k-points, light settings) to 98 s (160 k-points) on 4 vCPUs, summing to 2.4 min.", "Our DFT code, PBEsol+U search for the lowest filling of the orbitals, 2 runs (24 atoms, 12 k-points, spin-polarised, light settings): 6 to 28 s each on 4 vCPUs.", "Our DFT code, PBEsol+U relaxation (24 atoms, 45 k-points, spin-polarised, 8 steps): 29 s on 16 vCPUs (Intel Xeon).", "Our DFT code, PBEsol+U single point with band energies, 3 runs (24 atoms, 160 k-points, spin-polarised): from 63 s (bands at 45 k-points) to 2.1 min (bands at 82 k-points) on 4 vCPUs (Intel Xeon), summing to 5.1 min.", "Our DFT code, PBEsol+U DFPT permittivity and Born charges with their ground state (24 atoms, 54 k-points, 96-point k-mesh for the field's response in a reduced basis, spin-polarised): 2.1 min on one H100 GPU.", "phonopy, phonon spectrum and thermal properties from given force constants (12 atoms): 6 s on 4 vCPUs (AMD EPYC).", "phonopy, phonon density of states from given force constants (12 atoms): 3 s on 4 vCPUs (AMD EPYC).", "Together these used 34 vCPU-hours and 2.1 min of an H100."]}}